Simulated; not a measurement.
{"stack": "Si₄O₅N₂ on Si(001)", "model": "The clean cell has 236 atoms and is 11.5 × 11.5 Å in the plane. It repeats 18 Å of Si and 11 Å of amorphous Si₄O₅N₂, with no vacuum. In the plane the Si has r²SCAN's lattice constant (a = 5.444 Å). The film is one small, fully bonded network of about 2.4 g/cm³, which stands in for the glass. The channel's atoms with one, two and three bonds to O or N number 4, 4 and 1 at interface 1, and 4, 5 and 3 at interface 2. The cell is one of 48 networks that were annealed by switching bonds under a model of springs, with six H atoms on chosen sorts of site. The learned potential PET-MAD relaxed the lowest, and r²SCAN chose among eight for a low energy, a clean gap, a small field in the channel and a usual density. The cell was aged until 47 anneals and pushes with PET-MAD proposed nothing that r²SCAN put 0.01 eV lower. r²SCAN then relaxed its atoms and its period. A real interface has many local structures, and this is only one.", "method": "Plane-wave PAW DFT, with waves that fade out about a cutoff of 510 eV and end at 561, the one k-point (¼, ¼, ¼) and 0.01 eV of Gaussian smearing. The meta-GGA r²SCAN and the screened hybrid HSE06 each relaxed all the atoms, at a fixed lattice. A layer's band edges are calculated apart, in the same functional on a k-mesh, and lined up by the potential at its inner atoms. They are the bulk material's, and lack a thin layer's confinement, though a monolayer's are those of the lone sheet. A crystal's have r²SCAN's shift from spin–orbit coupling, which nothing else has, and a glass's lie in the tails of its bands. The edges of Si are its own crystal's, unstrained, over the whole zone and with r²SCAN's shift from spin–orbit coupling. The edges of amorphous Si₄O₅N₂ are the mean highest filled and lowest empty levels of 6 bulk cells of about 110 atoms, less any on an atom that lacks a bond. They lie in its bands' tails, lack spin–orbit coupling, and in HSE06 scatter by 0.24 and 0.40 eV. Learned potentials quenched those cells, which were picked from more for a low energy and a wide gap, and DFT relaxed them.", "known_errors": "Against 36 measured valence offsets at insulators, HSE06 was 0.73 eV off on average (36% of their size), mostly too low. That missed our marks, but beat predicting no change between like cases. Against 21 measured barriers for electrons, counted from either edge of the channel, HSE06 was 0.62 eV off on average (19% of their size). That missed our marks, but beat predicting no change between like cases. Laboratories differ by over 1 eV on several of these pairs, and many samples have an interlayer that these stacks lack. So small an interface with a glass has a dipole of its own: over the unstrained models of SiO₂ on Si(001), HSE06's barrier for holes runs from 3.4 to 4.1 eV, a range of 18%. G₀W₀'s edges aren't shown to be better than the hybrids'. It has no vertex terms or vibrations, its gap of Si is 1.41 eV, or 26% over the 1.12 measured at room temperature, and a start from r²SCAN made seven crystals' gaps 6 to 15% narrower.", "band_offsets": [{"at": "interface 1, Si(001) under Si₄O₅N₂", "from": "Si", "into": "amorphous Si₄O₅N₂", "barrier for holes, eV": {"HSE06": 2.49, "HISS": 2.82, "TASK": 2.37, "r²SCAN": 2.1}, "barrier for electrons, eV": {"HSE06": 2.38, "HISS": 2.64, "TASK": 3.25, "r²SCAN": 2.18}}, {"at": "interface 2, Si(001) under Si₄O₅N₂", "from": "Si", "into": "amorphous Si₄O₅N₂", "barrier for holes, eV": {"HSE06": 2.21, "HISS": 2.55, "TASK": 2.14, "r²SCAN": 1.81}, "barrier for electrons, eV": {"HSE06": 2.66, "HISS": 2.91, "TASK": 3.48, "r²SCAN": 2.47}}], "layers": [{"material": "Si", "heights_angstrom": [0.0, 18.0], "bulk_gap_eV": {"HSE06": 1.13, "HISS": 1.41, "TASK": 1.0, "r²SCAN": 0.76}, "the edges' shifts by G₀W₀ from HSE06, in the bulk crystal, eV": {"valence": -0.55, "conduction": -0.27}, "HSE06's slope of an electron's energy along z, eV/nm, by a fit that is drawn towards zero where the sites scatter": -0.03}, {"material": "amorphous Si₄O₅N₂", "heights_angstrom": [18.0, 28.9], "bulk_gap_eV": {"HSE06": 6.0, "HISS": 6.86, "TASK": 6.62, "r²SCAN": 5.04}, "HSE06's slope of an electron's energy along z, eV/nm, by a fit that is drawn towards zero where the sites scatter": 0.31}], "this_cell's_own_gap_at_its_k_point_eV": {"HSE06": 1.77, "HISS": 2.06, "TASK": 1.67, "r²SCAN": 1.37}, "structure_in_HSE06": {"lattice_angstrom": [[11.549, 0.0, 0.0], [0.0, 11.549, 0.0], [-0.544, -0.523, 28.867]], "symbols": ["Si", "Si", "Si", "Si", "Si", "Si", "Si", "Si", "Si", "Si", "Si", "Si", "Si", "Si", "Si", "Si", "Si", "Si", "Si", "Si", "Si", "Si", "Si", "Si", "Si", "Si", "Si", "Si", "Si", "Si", "Si", "Si", "Si", "Si", "Si", "Si", "Si", "Si", "Si", "Si", "Si", "Si", "Si", "Si", "Si", "Si", "Si", "Si", "Si", "Si", "Si", "Si", "Si", "Si", "Si", "Si", "Si", "Si", "Si", "Si", "Si", "Si", "Si", "Si", "Si", "Si", "Si", "Si", "Si", "Si", "Si", "Si", "Si", "Si", "Si", "Si", "Si", "Si", "Si", "Si", "Si", "Si", "Si", "Si", "Si", "Si", "Si", "Si", "Si", "Si", "Si", "Si", "Si", "Si", "Si", "Si", "Si", "Si", "Si", "Si", "Si", "Si", "Si", "Si", "Si", "Si", "Si", "Si", "Si", "Si", "Si", "Si", "Si", "Si", "Si", "Si", "Si", "Si", "H", "O", "O", "H", "N", "N", "N", "N", "N", "N", "N", "N", "N", "N", "N", "N", "N", "N", "N", "N", "N", "N", "N", "N", "N", "H", "N", "H", "Si", "H", "Si", "H", "Si", "Si", "Si", "Si", "Si", "Si", "Si", "Si", "Si", "Si", "Si", "Si", "Si", "Si", "Si", "Si", "Si", "Si", "Si", "Si", "Si", "Si", "Si", "Si", "Si", "Si", "Si", "Si", "Si", "Si", "Si", "Si", "Si", "Si", "O", "O", "O", "O", "O", "O", "O", "O", "O", "O", "O", "O", "O", "O", "O", "O", "O", "O", "O", "O", "O", "O", "O", "O", "O", "O", "O", "O", "O", "O", "O", "O", "O", "O", "O", "O", "O", "O", "O", "O", "O", "O", "O", "O", "O", "O", "O", "O", "O", "O", "O", "O"], "positions_angstrom": [[2.2, 3.56, 0.66], [2.27, 7.58, 1.04], [4.57, 7.54, 0.68], [1.84, 11.35, 1.14], [4.94, 11.25, 0.63], [5.18, 3.29, 0.83], [9.3, 3.83, 0.57], [9.47, 7.44, 1.0], [10.3, 11.42, 0.52], [1.82, 9.42, 2.39], [1.8, 5.52, 2.04], [5.53, 9.66, 2.3], [1.84, 1.83, 2.24], [5.47, 5.24, 2.05], [5.48, 1.46, 2.14], [9.56, 9.57, 1.97], [9.38, 5.51, 2.23], [9.57, 1.79, 1.83], [11.34, 9.45, 3.53], [11.4, 5.56, 3.44], [11.36, 1.86, 3.42], [3.69, 9.57, 3.75], [3.65, 5.56, 3.52], [7.62, 9.65, 3.4], [3.7, 1.72, 3.64], [7.39, 5.6, 3.42], [7.58, 1.72, 3.27], [11.38, 3.7, 4.87], [11.35, 7.49, 4.82], [3.7, 7.51, 4.88], [11.36, 11.45, 4.79], [3.64, 11.45, 5.06], [3.7, 3.68, 4.92], [7.5, 3.65, 4.74], [7.5, 7.61, 4.71], [7.58, -0.07, 4.82], [1.75, 3.68, 6.24], [1.73, 7.53, 6.19], [5.64, 7.55, 6.19], [1.67, 11.43, 6.26], [5.66, 11.42, 6.22], [5.65, 3.67, 6.22], [9.41, 3.7, 6.17], [9.41, 7.53, 6.14], [9.48, -0.11, 6.2], [1.71, 9.47, 7.54], [1.75, 5.63, 7.58], [5.62, 9.48, 7.55], [1.72, 1.78, 7.62], [5.65, 5.63, 7.56], [5.63, 1.76, 7.6], [9.44, 9.48, 7.51], [9.42, 5.63, 7.54], [9.45, 1.79, 7.57], [11.36, 9.49, 8.9], [11.35, 5.63, 8.93], [11.36, 1.78, 8.96], [3.65, 9.5, 8.87], [3.7, 5.63, 8.92], [7.54, 9.49, 8.91], [3.68, 1.75, 8.92], [7.53, 5.63, 8.95], [7.54, 1.76, 8.95], [-0.17, 3.7, 10.29], [-0.17, 7.59, 10.27], [3.66, 7.6, 10.25], [-0.17, -0.16, 10.31], [3.66, -0.17, 10.28], [3.69, 3.68, 10.26], [7.52, 3.68, 10.28], [7.53, 7.58, 10.28], [7.53, -0.16, 10.32], [1.77, 3.66, 11.63], [1.75, 7.56, 11.65], [5.58, 7.66, 11.61], [1.76, -0.17, 11.69], [5.57, -0.16, 11.66], [5.6, 3.68, 11.63], [9.44, 3.65, 11.62], [9.46, 7.61, 11.63], [9.46, -0.15, 11.68], [1.8, 9.46, 13.08], [1.76, 5.59, 12.96], [5.62, 9.52, 13.11], [1.75, 1.76, 13.06], [5.54, 5.7, 12.84], [5.56, 1.76, 13.01], [9.45, 9.5, 13.08], [9.48, 5.62, 12.84], [9.44, 1.76, 13.05], [-0.15, 9.42, 14.4], [-0.21, 5.44, 14.24], [-0.18, 1.72, 14.44], [3.71, 9.46, 14.52], [3.7, 5.67, 14.3], [7.56, 9.63, 14.51], [3.67, 1.81, 14.43], [7.52, 5.78, 14.03], [7.48, 1.73, 14.38], [-0.26, 3.62, 15.83], [-0.12, 7.37, 15.53], [3.74, 7.47, 15.86], [-0.19, -0.23, 15.8], [3.73, -0.1, 15.81], [3.61, 3.81, 15.74], [7.33, 3.86, 15.28], [7.53, 7.54, 15.58], [7.62, -0.01, 16.06], [1.71, 4.37, 17.06], [1.69, 6.88, 16.92], [5.79, 6.8, 16.94], [1.75, 0.19, 17.02], [5.57, -0.03, 17.31], [5.62, 4.45, 16.79], [9.06, 3.86, 16.74], [9.48, 7.08, 16.77], [9.68, -0.04, 17.47], [1.84, -0.05, 19.35], [1.73, 1.69, 17.01], [5.01, 7.55, 30.73], [4.61, 5.51, 29.48], [1.76, 7.81, -0.32], [8.87, 6.17, 26.94], [7.82, 7.75, 24.92], [5.64, 1.35, 18.42], [7.8, 8.67, 20.01], [7.27, 10.55, 26.04], [8.48, 5.94, 20.13], [1.19, 9.99, 20.04], [5.1, 3.68, 26.8], [9.76, 7.64, 18.4], [3.48, 2.53, 20.57], [0.0, 5.25, 27.0], [1.04, 1.49, 19.94], [10.75, 5.89, 22.03], [9.29, 5.43, 17.41], [5.09, 10.54, 27.89], [0.88, 9.48, 25.12], [3.56, -0.1, 19.61], [5.36, 1.17, 21.34], [5.37, 8.62, 25.83], [3.18, 3.0, 28.73], [0.85, 5.46, 24.31], [1.25, 4.74, 23.73], [7.11, 4.95, 25.17], [7.07, 4.38, 24.35], [3.87, 1.61, 22.07], [2.9, 0.52, 22.08], [7.14, 7.07, 19.88], [6.14, 6.85, 20.93], [8.38, 6.09, 25.31], [10.48, 1.66, 24.95], [5.74, 5.15, 26.18], [9.25, 2.67, 22.27], [1.01, 10.89, 24.15], [6.61, 3.27, -0.93], [10.87, 1.32, 20.04], [7.05, 8.83, 26.04], [1.34, 5.54, 25.96], [4.42, 9.95, 19.55], [7.22, 7.81, 23.32], [8.18, 7.32, -0.92], [4.53, 1.33, 19.79], [10.91, 8.76, 25.36], [9.38, 8.94, 19.41], [2.19, 8.49, 25.55], [7.04, 1.19, 21.23], [-0.4, 3.61, 27.35], [1.81, 8.37, 19.68], [4.71, 7.51, 24.7], [-0.09, 10.19, 21.17], [10.46, 6.51, 27.42], [10.95, 6.17, 23.72], [8.9, 11.01, 26.27], [7.01, 9.75, 21.07], [0.44, 5.71, 20.82], [5.92, -0.08, 26.66], [9.69, 6.01, 18.95], [9.01, 5.65, 21.73], [1.92, 3.04, 20.02], [3.4, 3.29, 27.01], [6.9, 2.6, 18.6], [3.58, 1.04, 24.91], [4.45, 9.1, 27.19], [10.62, -0.01, 20.91], [3.95, 2.04, 23.64], [9.47, 10.23, 18.45], [7.4, 2.31, 20.1], [7.98, 1.67, 22.45], [5.63, 7.43, 23.37], [1.32, 4.3, 20.96], [10.16, 2.44, 23.57], [7.42, 3.42, 28.51], [3.23, 8.08, 24.35], [2.95, 9.36, 26.67], [8.08, 6.69, 22.56], [6.29, 6.98, 18.5], [4.91, 0.26, 25.42], [8.29, 2.76, 17.76], [0.04, 0.54, 24.61], [9.87, 3.58, 28.3], [10.15, 2.48, 20.91], [10.38, 9.03, 20.74], [10.79, 7.75, 24.08], [6.04, 3.95, 18.33], [1.36, 7.11, 20.67], [5.35, 10.12, 18.21], [1.8, 7.07, 26.21], [2.51, -0.06, 24.36], [11.01, 2.76, 25.98], [7.55, -0.3, 20.83], [0.55, 10.36, 22.66], [10.24, 1.11, 18.54], [10.9, 7.91, 26.73], [5.41, 9.71, 20.81], [3.04, 1.96, 26.13], [4.61, 6.03, 25.38], [7.3, 9.26, 22.6], [-0.15, 10.83, 29.19], [6.46, 1.3, 27.31], [6.3, 6.03, 27.43], [1.98, 3.71, 18.54], [3.42, 8.67, 19.57], [1.39, 7.84, 18.22], [0.7, 2.84, 28.23], [9.22, 11.01, 27.86], [8.64, 4.16, 22.22], [2.47, 4.47, 26.39], [9.78, 9.91, 25.47], [2.76, 10.8, 29.21], [11.12, 5.46, 19.46], [4.37, 7.9, 28.25], [10.37, 6.76, 29.03], [7.45, 8.38, 27.55], [9.63, 5.54, 24.45], [9.21, 0.91, 25.62]]}, "run_times": ["r²SCAN relaxation (236 atoms): 60 s on 16 vCPUs (AMD EPYC).", "r²SCAN single point with a search for lower states in the DFT code (236 atoms): 93 s on 16 vCPUs (AMD EPYC).", "HSE06 relaxation (236 atoms): 245 s on 16 vCPUs (AMD EPYC).", "HSE06 single point with a search for lower states in the DFT code (236 atoms): 29 s on one H200.", "HISS single point with a search for lower states in the DFT code (236 atoms): 48 s on one H200.", "TASK single point with a search for lower states in the DFT code (236 atoms): 90 s on 16 vCPUs (AMD EPYC)."]}